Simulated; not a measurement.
{"formula": "Nd2O2Te", "space_group": "I4/mmm", "property": "refractive index and optical absorption", "method": {"name": "r²SCAN by independent particles, moved to HSE06's gap, without excitons, local fields, phonons or spin–orbit coupling", "program": "our DFT code"}, "notes": ["If p, d or f levels of Te form a band edge, spin–orbit coupling mixes them, which can shrink the spread between polarisations. The 4f electrons of Nd are held in the core, so every transition from or to them is missing, and the real crystal can absorb light below these onsets.", "The onsets share the error of HSE06's gap. In our tests on six semiconductors with 4f electrons in the core, HSE06's gap was narrower than the measured one, mostly an edge of absorption, by 0.35 eV on average and by up to 0.6.", "The remaining notes are on the crystal's structure and ground state.", "Nd is calculated as trivalent, with its 4f electrons held in the core, so their moment and levels are left out. Its PAW file is pslibrary's, regenerated with an added f projector that was set by agreement with VASP.", "The gap in r²SCAN is typically 20 to 30% too narrow, by our tests.", "With spin–orbit coupling a gap in r²SCAN is usually too narrow, so it needn't be nearer the real one than the gap without.", "The ground state's values with spin–orbit coupling are our DFT code's without it, plus the changes that VASP finds in r²SCAN, since our DFT code can't add it with our PAW files that hold 4f electrons in the core."], "caution": "Some of these results are doubtful; see the notes after them.", "structure": {"cell": {"a": 4.061, "c": 12.943}, "sites": [["Nd", "4e", 0, 0, 0.34], ["O", "4d", 0, 0.5, 0.25], ["Te", "2a", 0, 0, 0]], "relaxed_in": "r²SCAN", "starting_structure": "a measured one from the Crystallography Open Database"}, "values": {"refractive_index_at_long_wavelengths": 2.49, "electronic_permittivity": 6.18, "refractive_index_at_589_nm": 2.66, "refractive_index_at_589_nm_by_polarisation": {"across c": 2.75, "along c": 2.47}, "birefringence_at_long_wavelengths": 0.198, "birefringence_at_589_nm": 0.286, "abbe_number": null, "onset_of_direct_absorption_at_1_per_μm_eV": 2.96, "onset_above_band_gap_eV": 0.71, "onset_of_direct_absorption_at_10_per_μm_eV": 3.14, "direct_absorption_at_589_nm_per_μm": 0, "efficiency_of_an_ideal_solar_cell_0.5_μm_thick_by_direct_absorption_percent": 3.6}, "ground_state": {"method": "r²SCAN", "program": "our DFT code", "energy_above_hull_meV_per_atom": 0, "magnetic_order_without_4f_moments": "none"}, "notes_on_the_results": {"notes": ["Every transition is moved up by 0.31 eV, which makes the least direct gap 2.96 eV, as in HSE06. The band gap in HSE06 is 2.26 eV, and without phonons nothing is absorbed between the two.", "The transition across r²SCAN's least direct gap, at Γ, is allowed: its Kane energy 2|p|²/m is 4.16 eV, as a mean over polarisations (6.2 across c and 0.00 along c). That is summed over the 2 transitions within about 0.03 eV of the lowest.", "Some polarisation reaches 1 per μm at 2.96 eV, and at 3.47 eV all of them do, a spread of 0.51 eV. By axis, it is first reached at 2.96 eV across c and 3.47 eV along c.", "Up to 10 eV, the mean ε₂, smoothed, has 5 peaks, of which the lowest in energy and the most prominent are 8.9 at 4.9 eV, 11 at 6.0 eV, 7.4 at 6.9 eV and 5.3 at 8.8 eV.", "The mean index rises by 0.1677 from 656 to 486 nm, for an Abbe number of 9.9, which doesn't count, since with phonons the crystal would absorb some of that light across its indirect gap.", "Sunlight (AM1.5G) offers 9.7 mA/cm² above the band gap of 2.26 eV, of which a film 500 nm thick on a mirror, with no reflection at its front, absorbs 2.1 by direct transitions. With only the radiative loss of a perfect absorber with that gap, a film's efficiency would be 3.6%. With so indirect a gap a real film also absorbs with a phonon's help, as silicon does, and could be far more efficient.", "Spin–orbit coupling, which is left out, narrows the least direct gap by an estimated 0.27 eV, and may move the onsets by as much.", "The remaining notes are on the crystal's structure and ground state.", "The ground state's band edges weren't searched for again with spin–orbit coupling, so its gap with that may be too wide."], "on_the_method": {"known_error": "We have no test with 4f electrons held in the core, and in our tests on 54 other crystals with direct gaps over 1.2 eV, it missed the refractive index measured below the gap by 3% on average."}}, "run_times": {"this_property": ["Our DFT code, HSE06 single point with band energies (5 atoms, 147 k-points, bands at 6 k-points): 64 s on 16 vCPUs (AMD EPYC).", "Our DFT code, r²SCAN single point with independent-particle optics, 2 runs (5 atoms, 147 k-points): 4 s (1 k-point for the optics, 21 empty bands) and 19 s (31 empty bands) on 4 vCPUs (AMD EPYC).", "Together these used 19 vCPU-minutes."]}}